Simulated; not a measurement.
{"formula": "NpO2(CO3)", "space_group": "Imm2", "property": "refractive index and optical absorption", "method": {"name": "r²SCAN+rVV10 by independent particles, moved to HSE06's gap, without excitons, local fields, phonons or spin–orbit coupling", "program": "dft", "known_error": "We have no test on magnets, and in our tests on 54 other crystals with direct gaps over 1.2 eV, it missed the refractive index measured below the gap by 3% on average."}, "notes": ["Spin–orbit coupling, which is left out, splits a partly filled f shell, and may change the gap and this spectrum markedly.", "The onsets share the error of HSE06's gap. We have no test on such magnets, and in our tests on four magnetic dioxides of actinides HSE06 missed the measured gap by 0.3 eV on average.", "The remaining notes are on the crystal's structure and ground state.", "A partly filled 5f shell has several states in r²SCAN, and a calculation can end in one that is up to 0.1 eV per atom above the lowest, with another gap and another ranking of the magnetic orders.", "The ground state's moments on neptunium are the spins alone, without the orbital moments that spin–orbit coupling brings. The real moments on neptunium, and their order, may be quite different, or they may vanish.", "r²SCAN puts the filled 5f levels of neptunium too high and the empty ones too low, so the real gap may be much wider than r²SCAN's, as it was by 1.5 to 2 eV in our tests of three dioxides.", "With spin–orbit coupling a gap in r²SCAN+rVV10 is usually too narrow, so it needn't be nearer the real one than the gap without.", "r²SCAN+rVV10 can choose the wrong magnetic order, or give one to a crystal that really has none."], "caution": "Some of these results are doubtful; see the notes after them.", "values": {"refractive_index_at_long_wavelengths": 1.8, "electronic_permittivity": 3.25, "refractive_index_at_589_nm": 1.83, "refractive_index_at_589_nm_by_polarisation": {"along a": 1.86, "along b": 1.87, "along c": 1.76}, "birefringence_at_long_wavelengths": 0.116, "birefringence_at_589_nm": 0.109, "abbe_number": 41, "onset_of_direct_absorption_at_1_per_μm_eV": 5.16, "onset_above_band_gap_eV": 1.61, "onset_of_direct_absorption_at_10_per_μm_eV": 5.32, "direct_absorption_at_589_nm_per_μm": 0, "efficiency_of_an_ideal_solar_cell_0.5_μm_thick_by_direct_absorption_percent": 0.0}, "structure": {"cell": {"a": 4.814, "b": 8.986, "c": 4.27}, "sites": [["Np", "2a", 0, 0, 0], ["C", "2b", 0, 0.5, 0.1169], ["O", "2b", 0, 0.5, 0.4202], ["O", "4c", 0.2632, 0, 0.487], ["O", "4d", 0, 0.1936, 0.9984]], "relaxed_in": "r²SCAN+rVV10", "starting_structure": "a calculated one, made by putting other elements into a structure from the Materials Project or the Crystallography Open Database and relaxing it with the learned potential PET-OMat"}, "ground_state": {"method": "r²SCAN+rVV10", "program": "dft", "energy_above_hull_meV_per_atom": 0, "magnetic_order": "antiferromagnetic"}, "notes_on_the_results": {"notes": ["Every transition is moved up by 2.57 eV, which makes the least direct gap 3.54 eV, as in HSE06. That is also its band gap.", "The transition across r²SCAN+rVV10's least direct gap is forbidden or nearly so: its Kane energy 2|p|²/m is under 0.01 eV. No transition at that point up to 3.0 eV higher has a mean Kane energy of 1 eV.", "Direct absorption that is under 1 per μm, but can still matter in a thick piece, begins at the least direct gap of 3.54 eV.", "Some polarisation reaches 1 per μm at 4.09 eV, but from 4.23 to 5.14 eV none does, and only at 5.73 eV do they all. By axis, it is first reached at 4.09 eV along a, 5.73 eV along b and 5.15 eV along c. In between, the strongest absorption falls back to 0.00 per μm, at 4.46 eV.", "Up to 11 eV, the mean ε₂, smoothed by 0.1 eV, has 6 peaks, of which the lowest in energy and the most prominent are 3.9 at 5.9 eV, 3.1 at 6.5 eV, 3.9 at 9.9 eV and 4.8 at 10.6 eV.", "The shift exceeds the gap that it corrects, so the strength of the absorption near the edge is uncertain. Where that absorption is strong, the index is uncertain too, even at long wavelengths. In a magnet one shift for all transitions is crude, and those within an ion's own shell, which colour many such crystals, are missing. Local fields would lower the index and the absorption most for light polarised perpendicular to its layers. In our tests on four layered semiconductors, that index less the one within the layers was 0.2 to 0.6 too high, so a large birefringence may be half the real one, and a small one many times too small or of the wrong sign. With Np, spin–orbit coupling could lower the edge by anything from almost nothing to about 1.2 eV, and no value from this spectrum is corrected for that. If p, d or f levels of Np form a band edge, spin–orbit coupling mixes them, which can brighten a weak or forbidden transition, though not one that parity forbids, and can shrink the spread between polarisations. r²SCAN+rVV10 misplaces the f levels of Np, so the transitions from or to them are unreliable.", "A weaker band lies below the main absorption, and the onset at 1 per μm may be either's."]}, "run_times": {"this_property": ["HSE06 single point with band energies, 2 runs (14 atoms, 45 k-points, bands at 7 k-points, spin-polarised): 5.0 to 5.3 min each on 16 vCPUs (Intel Xeon).", "PBEsol+U single point, 2 runs (14 atoms, 18 k-points, spin-polarised): 15 to 55 s each on 4 vCPUs (Intel Xeon).", "PBEsol+U search for the lowest filling of the orbitals (14 atoms, 18 k-points, spin-polarised, light settings): 1.9 min on 4 vCPUs (Intel Xeon).", "r²SCAN+rVV10 single point with independent-particle optics, 2 runs (14 atoms, 216 k-points, spin-polarised): 66 s (1 k-point for the optics, 43 empty bands) and 11 min (65 empty bands, k·p interpolation between the k-points) on 16 vCPUs (Intel Xeon).", "Together these used 6.3 vCPU-hours."]}}